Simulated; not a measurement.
{"formula": "BaZn(CO3)F2", "space_group": "P6_3/m", "property": "point defect", "of": {"defect": "Cl on O's site"}, "method": {"name": "HSE06 supercell at one k-point, with the atoms held where r²SCAN left them after a search in PBEsol, and corrected for its size", "program": "VASP 6.6.1, with our DFT code for the band gap and the permittivities, and pydefect 0.10.1 for the correction", "known_error": "Twenty donors' levels were 0.13 eV from measured ones on average, but the eight deeper than 0.1 eV were 0.3 off and the worst 1.2."}, "notes": ["Charges from +1 to −3 were calculated, in a supercell of 64 atoms whose images lie 9.7 Å apart. There, at one mean-value k-point, away from Γ, VASP relaxed 18 defect structures with PBEsol, and then, with r²SCAN, the best at each charge that the defect held. A relaxation stops, often at its first step in the second functional, once it is predicted to gain under 4 meV more in the first or 8 meV in the second, and that gain is counted. One that runs out of steps may have up to 50 meV left. The size correction (after Kumagai and Oba) uses a static permittivity of 7.8 to 11.6 by axis.", "The study in r²SCAN has these doubts. A charge more negative than −1 would be unusual for this defect, and isn't counted. Its last electrons may be trapped on the host's atoms beside it. Whether a charge more negative than −1 is stable isn't known, since that turns on an energy that this method can't give. The hybrid ran only on its structures, so a level beside a charge of −2 isn't settled here either.", "Only the nearest neighbours are listed, so longer bonds may be left out.", "The remaining notes are on the crystal's structure and ground state.", "The gap in r²SCAN is typically 20 to 30% too narrow, by our tests."], "caution": "Some of these results are doubtful; see the notes after them.", "values": {"host_band_gap_eV": 7.14, "stable_charges": [1, -1], "further_charges_may_be_stable": true, "transition_levels": [{"charges": "+1/-1", "above_valence_band_eV": 4.73, "below_conduction_band_eV": 2.42}]}, "structure": {"cell": {"a": 4.853, "c": 9.812}, "sites": [["Ba", "2b", 0, 0, 0], ["Zn", "2c", "1/3", "2/3", 0.25], ["C", "2d", "2/3", "1/3", 0.25], ["O", "6h", 0.3777, 0.1036, 0.25], ["F", "4f", "1/3", "2/3", 0.0456]], "relaxed_in": "r²SCAN", "starting_structure": "a measured one from the Crystallography Open Database"}, "ground_state": {"method": "r²SCAN", "program": "our DFT code", "energy_above_hull_meV_per_atom": 0, "magnetic_order": "none"}, "notes_on_the_results": {"notes": ["VASP then ran HSE06 on five of the defect's structures and on the perfect cell, with the atoms held. Those are the states that were stable in r²SCAN or might become so, and the hybrid hasn't tested any other charge. The valence-band top is the perfect cell's highest level, moved by r²SCAN's step from its k-point to the true top, and the gap of 7.1 eV is HSE06's by our DFT code.", "As the Fermi level rises through the gap, the defect's charge seems to go from +1 to −1, then −2. (+1/−1) lies 4.73 eV above the valence-band top and 2.42 eV below the conduction-band bottom. It takes more than one electron at once (negative U), and there the charge 0 lies 0.26 eV higher. (−1/−2) isn't settled, and came out 6.81 eV above the valence-band top and 0.34 eV below the conduction-band bottom.", "Counting from the valence-band top, the study from r²SCAN's energies, in the same gap, has (+1/−1) at 4.67 eV; (−1/−2) at 6.65 eV. Not all of that study's levels are settled.", "At a charge of +1, it has 1 C at 1.76 Å and 1 Zn at 2.38 Å, where O had 1 C at 1.28 Å and 1 Zn at 2.02 Å. At a charge of −1, it has 2 Zn at 2.24 to 2.54 Å, 4 O at 2.57 to 2.72 Å, 2 Ba at 2.76 to 3.08 Å and 1 C at 2.89 Å, where O had 1 C at 1.28 Å, 1 Zn at 2.02 Å, 3 O at 2.22 to 2.84 Å and 2 Ba at 2.95 Å, and lies 0.7 Å off the site, and one C atom has moved 1.0 Å away from the defect's site. At a charge of −2, with one unpaired electron and 53% of the atoms' spin on one C, it has 2 Zn at 2.26 to 2.48 Å, 4 O at 2.61 to 2.75 Å, 2 Ba at 2.74 to 3.08 Å and 1 C at 2.82 Å, where O had 1 C at 1.28 Å, 1 Zn at 2.02 Å, 3 O at 2.22 to 2.84 Å and 1 Ba at 2.95 Å, and lies 0.8 Å off the site, and one C atom has moved 1.0 Å away from the defect's site.", "At a charge of −1, HSE06 leaves a force of 0.7 eV/Å, net of any in the perfect cell, on an atom, so that state might gain up to some tenths of an eV by relaxing.", "HSE06 often makes so wide a gap too narrow, by a few tenths of an eV or, in the widest, by over 2 eV, so levels may lie further from one edge or both than is given, and one just inside the true gap may be missed."]}, "run_times": {"this_property": ["Our DFT code, r²SCAN single point (16 atoms, 75 k-points): 8 s on 4 vCPUs (AMD EPYC).", "Our DFT code, HSE06 single point with band energies (16 atoms, 32 k-points, bands at 1 k-point): 26 s on 16 vCPUs (AMD EPYC).", "Our DFT code, r²SCAN single point with band energies (16 atoms, 108 k-points, bands at 4 k-points): 12 s on 4 vCPUs (AMD EPYC).", "Our DFT code, r²SCAN DFPT Γ-point phonons, permittivity and Born charges with their ground state (16 atoms, 75 k-points, further k-points of its own for the field's response): 21 s on 16 vCPUs (AMD EPYC).", "pydefect, finite-size charge corrections, 23 runs: 2 to 3 s each on 4 vCPUs (AMD EPYC), summing to 58 s.", "Its runs, timed or not, include those on the perfect crystal, and the semilocal search for the defect's structures."]}}